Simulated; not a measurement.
{"material": "amorphous La₀.₉Ga₀.₁O₁.₅ on SiGe", "family": "amorphous insulators on silicon, germanium and other cubic channels", "design": {"channel": "SiGe", "host": "La", "guest": "Ga", "share": 0.1, "nitrogen": 0}, "what": "one periodic stack of amorphous La₀.₉Ga₀.₁O₁.₅ and SiGe(001), with two interfaces", "formula": "Ga4La38Ge44O79Si44", "method": "A stack is periodic, with two abrupt interfaces on SiGe(001), and has no native oxide, interlayer, hydrogen or fixed charge. The insulator has just enough extra anions to take the electrons of the faces' cut bonds. The channel is an unstrained, ordered cell of eight atoms, and not a random alloy. The insulator was melted and quenched between the faces by the learned potential PET-MAD, with every mass set to 25 u, under restraints that keep the channel whole, its back bonds free of anions, the anions apart and the film unpolarised. Then r²SCAN relaxed it for up to about eight steps at one k-point, with the channel's inner planes held, and lined up the two sides by the potentials at their atoms. The insulator's edges are medians over 6 cells of the glass alone, which PET-MAD quenched and r²SCAN relaxed. They are from PBE0 with 1/ε∞ of exact exchange, in one snapshot of PET-MAD's zero-point and 300 K vibrations. The channel's edges are HSE06's at r²SCAN's lattice, with the valence edge raised as spin–orbit coupling raises r²SCAN's. The code is our DFT code, but for the channel's lattice and spin–orbit shift and the glass's ε∞, which are VASP's.", "check_against_measurements": {"summary": "This method failed its check, against internal photoemission from one group on 12 channels and photoemission from seven groups on silicon. Between channels, a change in the insulator's conduction edge over the channel's valence edge was 0.68 eV off (root mean square), where 0.5 was allowed and predicting no change gives 0.70. A change of insulator was 0.69 eV off for electrons, against 0.64, and 0.87 for holes, against 0.92. Without silica, both were about twice as far off as predicting no change. Against internal photoemission, the conduction edges of insulators other than silica lay 0.5 eV too low on silicon, on average, and 0.5 eV too high on germanium. Barriers for holes were 0.7 eV too high on average, and Al₂O₃'s and HfO₂'s on silicon 0.9 to 2.3 eV too high. Nine of the alloy channels weren't compared, SiGe among them. The channel's gap, which the barrier for electrons subtracts, is unchecked, as are the density, the permittivity and the bonds.", "properties": {}}, "caveats": ["The potential feels no long-range field, and it sets where the ions near the interface end up, and so the interface's dipole. Melting eight pairs again in r²SCAN moved their mean barriers by up to 0.7 eV, and the standard errors leave that out.", "A stack has a gap if r²SCAN gives it over 0.3 eV at its one k-point. The others are averaged in, and the mean is unsound if they are the majority.", "By our own rule, a cell is partly crystallised if its cations' strongest Bragg peak is over half a perfect crystal's. Glassy ones have 0.15 to 0.4 of it, and some lie between.", "The hybrid's gaps of these glasses can miss those of real films by about 2 eV either way. Silica's is 9.9 eV against a measured 8.9 (Afanas'ev and Stesmans, 2000)."], "this_stack": {"electron_barrier_ev": 2.096, "hole_barrier_ev": 2.233, "r2scan_gap_at_one_k_point_ev": 1.034}, "mean_of_all_stacks": {"electron_barrier_ev": 2.172, "hole_barrier_ev": 2.157, "percent_with_a_gap": 90.0}, "partly_crystallised": false, "strongest_bragg_peak_of_the_cations": 0.275, "mean_atom_of_the_channel_faces": {"bonds_to_insulator_anions": 2.0, "bonds_to_insulator_cations": 0.0, "bonds_along_the_face": 0.0, "share_with_under_four_bonds": 0.0}, "largest_force_left_ev_angstrom": 1.639, "quench_ps": 14.1, "structure_from_learned_potential": {"lattice_angstrom": [[11.106, 0.0, 0.0], [0.0, 11.106, 0.0], [0.0, 0.0, 31.988]], "sites_fractional": [["Si", 0.0353, 0.0249, 0.4356], ["Ge", 0.2453, 0.2463, 0.4353], ["Si", 0.9905, 0.48, 0.4337], ["Ge", 0.2741, 0.7689, 0.4331], ["Si", 0.4772, 0.9875, 0.4303], ["Ge", 0.7636, 0.27, 0.4357], ["Si", 0.5196, 0.515, 0.4318], ["Ge", 0.7362, 0.7293, 0.4385], ["Si", 0.1246, 0.3717, 0.3898], ["Ge", 0.3728, 0.1275, 0.3875], ["Si", 0.1254, 0.8794, 0.3911], ["Ge", 0.385, 0.6268, 0.3892], ["Si", 0.622, 0.374, 0.3894], ["Ge", 0.884, 0.1229, 0.3938], ["Si", 0.6222, 0.8732, 0.3933], ["Ge", 0.8837, 0.6265, 0.3923], ["Si", 0.001, 0.2493, 0.3473], ["Ge", 0.2462, 0.9998, 0.3458], ["Si", 0.0044, 0.7519, 0.3485], ["Ge", 0.2479, 0.5024, 0.3481], ["Si", 0.5031, 0.2494, 0.3466], ["Ge", 0.7483, 0.0007, 0.3502], ["Si", 0.5071, 0.7524, 0.3467], ["Ge", 0.75, 0.5034, 0.3478], ["Si", 0.1223, 0.125, 0.3038], ["Ge", 0.3778, 0.375, 0.3038], ["Si", 0.1223, 0.625, 0.3038], ["Ge", 0.3778, 0.875, 0.3038], ["Si", 0.6223, 0.125, 0.3038], ["Ge", 0.8778, 0.375, 0.3038], ["Si", 0.6223, 0.625, 0.3038], ["Ge", 0.8778, 0.875, 0.3038], ["Si", 0.0027, 0.0, 0.2604], ["Ge", 0.2472, 0.25, 0.2604], ["Si", 0.0027, 0.5, 0.2604], ["Ge", 0.2472, 0.75, 0.2604], ["Si", 0.5027, 0.0, 0.2604], ["Ge", 0.7472, 0.25, 0.2604], ["Si", 0.5027, 0.5, 0.2604], ["Ge", 0.7472, 0.75, 0.2604], ["Si", 0.1223, 0.375, 0.217], ["Ge", 0.3778, 0.125, 0.217], ["Si", 0.1223, 0.875, 0.217], ["Ge", 0.3778, 0.625, 0.217], ["Si", 0.6223, 0.375, 0.217], ["Ge", 0.8778, 0.125, 0.217], ["Si", 0.6223, 0.875, 0.217], ["Ge", 0.8778, 0.625, 0.217], ["Si", 0.0027, 0.25, 0.1736], ["Ge", 0.2472, 0.0, 0.1736], ["Si", 0.0027, 0.75, 0.1736], ["Ge", 0.2472, 0.5, 0.1736], ["Si", 0.5027, 0.25, 0.1736], ["Ge", 0.7472, 0.0, 0.1736], ["Si", 0.5027, 0.75, 0.1736], ["Ge", 0.7472, 0.5, 0.1736], ["Si", 0.1223, 0.125, 0.1302], ["Ge", 0.3778, 0.375, 0.1302], ["Si", 0.1223, 0.625, 0.1302], ["Ge", 0.3778, 0.875, 0.1302], ["Si", 0.6223, 0.125, 0.1302], ["Ge", 0.8778, 0.375, 0.1302], ["Si", 0.6223, 0.625, 0.1302], ["Ge", 0.8778, 0.875, 0.1302], ["Si", 0.0005, 0.0038, 0.0865], ["Ge", 0.2501, 0.2473, 0.0862], ["Si", 0.003, 0.5008, 0.0853], ["Ge", 0.2489, 0.748, 0.0853], ["Si", 0.5059, 0.9973, 0.086], ["Ge", 0.7483, 0.2488, 0.0856], ["Si", 0.4972, 0.5066, 0.0877], ["Ge", 0.7508, 0.7457, 0.0864], ["Si", 0.1269, 0.3766, 0.0427], ["Ge", 0.385, 0.1228, 0.0425], ["Si", 0.1185, 0.8744, 0.0448], ["Ge", 0.3861, 0.6336, 0.0396], ["Si", 0.6144, 0.3783, 0.0473], ["Ge", 0.8836, 0.1311, 0.0397], ["Si", 0.6233, 0.8671, 0.0429], ["Ge", 0.8807, 0.6248, 0.0404], ["Si", 0.0361, 0.2364, 0.9975], ["Ge", 0.2393, 0.0047, 0.0015], ["Si", 0.9881, 0.7721, 0.999], ["Ge", 0.2694, 0.4887, 0.9986], ["Si", 0.4876, 0.2724, 0.002], ["Ge", 0.7649, 0.9766, 0.0004], ["Si", 0.5305, 0.734, 0.9938], ["Ge", 0.7242, 0.5097, 0.0025], ["O", 0.2523, 0.7121, 0.4833], ["La", 0.487, 0.2584, 0.5016], ["O", 0.2458, 0.5222, 0.9449], ["O", 0.2889, 0.6623, 0.6648], ["O", 0.4901, 0.7955, 0.9503], ["O", 0.2026, 0.2683, 0.5997], ["La", 0.1011, 0.691, 0.5376], ["O", 0.5467, 0.4947, 0.8978], ["O", 0.6419, 0.1934, 0.8762], ["O", 0.3164, 0.6858, 0.8344], ["La", 0.0957, 0.5404, 0.8108], ["O", 0.1364, 0.2414, 0.851], ["La", 0.6609, 0.3909, 0.8455], ["O", 0.5031, 0.0999, 0.7832], ["O", 0.5602, 0.4437, 0.7437], ["La", 0.1316, 0.1078, 0.9069], ["La", 0.784, 0.2197, 0.9286], ["O", 0.0778, 0.8953, 0.559], ["La", 0.5141, 0.2418, 0.7258], ["La", 0.1088, 0.0756, 0.6102], ["La", 0.1194, 0.6682, 0.7037], ["O", 0.6393, 0.5717, 0.5458], ["O", 0.8858, 0.8721, 0.9837], ["O", 0.5223, 0.0606, 0.4702], ["O", 0.0806, 0.6103, 0.8778], ["O", 0.0283, 0.5269, 0.4795], ["O", 0.4531, 0.4645, 0.4728], ["O", 0.933, 0.6703, 0.6613], ["O", 0.8875, 0.9987, 0.7937], ["La", 0.544, 0.5605, 0.6813], ["O", 0.2825, 0.7357, 0.5711], ["O", 0.6263, 0.8802, 0.776], ["O", 0.6278, 0.6053, 0.4464], ["O", 0.7364, 0.6129, 0.7212], ["O", 0.8634, 0.3666, 0.5644], ["O", 0.8145, 0.6673, 0.9107], ["La", 0.9486, 0.2167, 0.819], ["La", 0.2777, 0.0196, 0.7193], ["La", 0.0701, 0.9003, 0.801], ["O", 0.9783, 0.9519, 0.4737], ["O", 0.7164, 0.0079, 0.9484], ["O", 0.3104, 0.1725, 0.525], ["La", 0.7242, 0.7775, 0.5628], ["O", 0.1028, 0.4738, 0.666], ["La", 0.9462, 0.5141, 0.9231], ["O", 0.6918, 0.4913, 0.636], ["O", 0.6229, 0.6129, 0.8202], ["O", 0.6259, 0.6271, 0.9803], ["La", 0.8142, 0.4998, 0.5137], ["La", 0.4158, 0.6171, 0.5319], ["O", 0.7814, 0.736, 0.4905], ["La", 0.4503, 0.1883, 0.6141], ["La", 0.3915, 0.3766, 0.9089], ["La", 0.1269, 0.3132, 0.7187], ["O", 0.3466, 0.1657, 0.8949], ["O", 0.2167, 0.4971, 0.5527], ["La", 0.7933, 0.4096, 0.7392], ["O", 0.8776, 0.326, 0.6811], ["Ga", 0.7867, 0.1942, 0.6612], ["O", 0.6472, 0.7707, 0.6525], ["O", 0.9018, 0.0888, 0.6401], ["La", 0.1483, 0.3, 0.5317], ["La", 0.2185, 0.733, 0.9045], ["O", 0.5453, 0.1109, 0.554], ["La", 0.6213, 0.6947, 0.8912], ["La", 0.4871, 0.0285, 0.9238], ["La", 0.4203, 0.5378, 0.7917], ["La", 0.4276, 0.8591, 0.8011], ["La", 0.9432, 0.029, 0.7143], ["O", 0.1283, 0.1307, 0.4496], ["O", 0.1365, 0.124, 0.6797], ["O", 0.7589, 0.8442, 0.8527], ["La", 0.606, 0.9385, 0.7058], ["O", 0.2626, 0.9848, 0.7959], ["O", 0.0019, 0.703, 0.7837], ["O", 0.0477, 0.7246, 0.9562], ["O", 0.0001, 0.2847, 0.9517], ["O", 0.4912, 0.366, 0.5669], ["O", 0.8125, 0.858, 0.7162], ["Ga", 0.9672, 0.9822, 0.5302], ["O", 0.4637, 0.5871, 0.6084], ["O", 0.9803, 0.4021, 0.7721], ["O", 0.2287, 0.5284, 0.7556], ["O", 0.4604, 0.0841, 0.681], ["O", 0.275, 0.9628, 0.9495], ["O", 0.4182, 0.3751, 0.8323], ["O", 0.0575, 0.1516, 0.7611], ["O", 0.4174, 0.8532, 0.7258], ["O", 0.7121, 0.2686, 0.4884], ["O", 0.9209, 0.0939, 0.889], ["O", 0.9042, 0.6251, 0.5642], ["La", 0.7674, 0.1675, 0.5605], ["O", 0.3092, 0.2349, 0.7449], ["La", 0.7769, 0.7473, 0.7854], ["La", 0.2773, 0.4668, 0.6235], ["O", 0.6678, 0.2122, 0.6229], ["O", 0.7786, 0.4246, 0.9607], ["O", 0.1074, 0.8848, 0.7251], ["O", 0.3302, 0.997, 0.6027], ["O", 0.8107, 0.9619, 0.5481], ["La", 0.6799, 0.0457, 0.8214], ["Ga", 0.5889, 0.4796, 0.5912], ["Ga", 0.791, 0.7268, 0.6814], ["O", 0.1315, 0.1261, 0.9862], ["O", 0.3787, 0.8896, 0.4492], ["O", 0.7486, 0.2728, 0.7928], ["O", 0.4376, 0.3734, 0.6644], ["O", 0.8779, 0.3867, 0.4448], ["O", 0.5169, 0.8088, 0.5542], ["La", 0.3245, 0.184, 0.8174], ["O", 0.5468, 0.2268, 0.9589], ["O", 0.3778, 0.3642, 0.9872], ["La", 0.3951, 0.7967, 0.6238], ["O", 0.0994, 0.8953, 0.8776], ["La", 0.9103, 0.4821, 0.6248], ["La", 0.3911, 0.9723, 0.5322], ["La", 0.8931, 0.8712, 0.9034], ["O", 0.5151, 0.9292, 0.8637], ["O", 0.8534, 0.3737, 0.8752], ["O", 0.0007, 0.1421, 0.546], ["O", 0.7216, 0.1303, 0.7103]]}, "structure_after_r2scan": {"lattice_angstrom": [[11.106, 0.0, 0.0], [0.0, 11.106, 0.0], [0.0, 0.0, 31.988]], "sites_fractional": [["Si", 0.0212, 0.0036, 0.4334], ["Ge", 0.2436, 0.2013, 0.4452], ["Si", 0.9905, 0.4792, 0.4344], ["Ge", 0.2803, 0.7644, 0.4347], ["Si", 0.4872, 0.9813, 0.4296], ["Ge", 0.767, 0.2682, 0.4354], ["Si", 0.5195, 0.5083, 0.432], ["Ge", 0.735, 0.7194, 0.4398], ["Si", 0.1335, 0.3658, 0.3974], ["Ge", 0.3802, 0.1183, 0.3886], ["Si", 0.1272, 0.868, 0.3913], ["Ge", 0.3875, 0.6242, 0.3899], ["Si", 0.6232, 0.37, 0.3897], ["Ge", 0.8825, 0.1206, 0.3933], ["Si", 0.6276, 0.8654, 0.3935], ["Ge", 0.8837, 0.6234, 0.3926], ["Si", 0.0063, 0.2501, 0.3493], ["Ge", 0.2444, 0.9977, 0.3466], ["Si", 0.0027, 0.7483, 0.3478], ["Ge", 0.2481, 0.4976, 0.3499], ["Si", 0.5012, 0.2491, 0.3467], ["Ge", 0.7478, 0.9984, 0.3495], ["Si", 0.5067, 0.7504, 0.3466], ["Ge", 0.7495, 0.5016, 0.3478], ["Si", 0.1223, 0.125, 0.3038], ["Ge", 0.3778, 0.375, 0.3038], ["Si", 0.1223, 0.625, 0.3038], ["Ge", 0.3778, 0.875, 0.3038], ["Si", 0.6223, 0.125, 0.3038], ["Ge", 0.8778, 0.375, 0.3038], ["Si", 0.6223, 0.625, 0.3038], ["Ge", 0.8778, 0.875, 0.3038], ["Si", 0.0027, 0.0, 0.2604], ["Ge", 0.2472, 0.25, 0.2604], ["Si", 0.0027, 0.5, 0.2604], ["Ge", 0.2472, 0.75, 0.2604], ["Si", 0.5027, 0.0, 0.2604], ["Ge", 0.7472, 0.25, 0.2604], ["Si", 0.5027, 0.5, 0.2604], ["Ge", 0.7472, 0.75, 0.2604], ["Si", 0.1223, 0.375, 0.217], ["Ge", 0.3778, 0.125, 0.217], ["Si", 0.1223, 0.875, 0.217], ["Ge", 0.3778, 0.625, 0.217], ["Si", 0.6223, 0.375, 0.217], ["Ge", 0.8778, 0.125, 0.217], ["Si", 0.6223, 0.875, 0.217], ["Ge", 0.8778, 0.625, 0.217], ["Si", 0.0027, 0.25, 0.1736], ["Ge", 0.2472, 0.0, 0.1736], ["Si", 0.0027, 0.75, 0.1736], ["Ge", 0.2472, 0.5, 0.1736], ["Si", 0.5027, 0.25, 0.1736], ["Ge", 0.7472, 0.0, 0.1736], ["Si", 0.5027, 0.75, 0.1736], ["Ge", 0.7472, 0.5, 0.1736], ["Si", 0.1223, 0.125, 0.1302], ["Ge", 0.3778, 0.375, 0.1302], ["Si", 0.1223, 0.625, 0.1302], ["Ge", 0.3778, 0.875, 0.1302], ["Si", 0.6223, 0.125, 0.1302], ["Ge", 0.8778, 0.375, 0.1302], ["Si", 0.6223, 0.625, 0.1302], ["Ge", 0.8778, 0.875, 0.1302], ["Si", 0.999, 0.0041, 0.0864], ["Ge", 0.2489, 0.2477, 0.0865], ["Si", 0.0014, 0.5013, 0.0857], ["Ge", 0.247, 0.7497, 0.0859], ["Si", 0.5056, 0.997, 0.0865], ["Ge", 0.749, 0.2483, 0.086], ["Si", 0.4968, 0.5065, 0.0882], ["Ge", 0.7499, 0.7462, 0.0877], ["Si", 0.1243, 0.3767, 0.0431], ["Ge", 0.3816, 0.1193, 0.0433], ["Si", 0.1142, 0.8719, 0.0446], ["Ge", 0.3854, 0.6359, 0.0409], ["Si", 0.6145, 0.3771, 0.0483], ["Ge", 0.8811, 0.1303, 0.0391], ["Si", 0.6247, 0.8677, 0.0438], ["Ge", 0.8769, 0.6255, 0.0417], ["Si", 0.034, 0.236, 0.9978], ["Ge", 0.2345, 0.0027, 0.0023], ["Si", 0.9825, 0.7681, 0.9988], ["Ge", 0.2699, 0.4886, 0.0011], ["Si", 0.4845, 0.2703, 0.0046], ["Ge", 0.7659, 0.9734, 0.0003], ["Si", 0.5305, 0.7354, 0.9955], ["Ge", 0.7232, 0.5092, 0.0041], ["O", 0.2664, 0.716, 0.487], ["La", 0.5032, 0.2566, 0.5034], ["O", 0.2557, 0.5253, 0.9479], ["O", 0.3017, 0.6437, 0.6701], ["O", 0.4882, 0.7966, 0.9522], ["O", 0.2115, 0.2431, 0.5922], ["La", 0.1019, 0.6785, 0.5373], ["O", 0.5578, 0.4727, 0.9014], ["O", 0.6297, 0.1897, 0.8776], ["O", 0.3606, 0.688, 0.8521], ["La", 0.0543, 0.5313, 0.8104], ["O", 0.1248, 0.1789, 0.843], ["La", 0.6555, 0.3864, 0.8438], ["O", 0.4881, 0.0869, 0.7733], ["O", 0.5326, 0.442, 0.7466], ["La", 0.1204, 0.0913, 0.9071], ["La", 0.7751, 0.2214, 0.9287], ["O", 0.0714, 0.8799, 0.5554], ["La", 0.4799, 0.2456, 0.7239], ["La", 0.1163, 0.0549, 0.6028], ["La", 0.1215, 0.66, 0.7053], ["O", 0.6452, 0.5449, 0.552], ["O", 0.8852, 0.8696, 0.9812], ["O", 0.5324, 0.0535, 0.4699], ["O", 0.0951, 0.5811, 0.8776], ["O", 0.0259, 0.5272, 0.4805], ["O", 0.4504, 0.4529, 0.4722], ["O", 0.9185, 0.6655, 0.6656], ["O", 0.8656, 0.9819, 0.8096], ["La", 0.525, 0.5654, 0.686], ["O", 0.2759, 0.6997, 0.5787], ["O", 0.6075, 0.8732, 0.7774], ["O", 0.6283, 0.594, 0.4496], ["O", 0.7211, 0.6054, 0.7261], ["O", 0.9031, 0.3586, 0.5616], ["O", 0.8131, 0.6649, 0.9062], ["La", 0.9313, 0.1997, 0.8178], ["La", 0.2646, 0.0082, 0.7188], ["La", 0.0526, 0.9027, 0.7993], ["O", 0.9582, 0.9282, 0.47], ["O", 0.7092, 0.0102, 0.9503], ["O", 0.2924, 0.1864, 0.5003], ["La", 0.7252, 0.7619, 0.5658], ["O", 0.0967, 0.4673, 0.6651], ["La", 0.9413, 0.5132, 0.9223], ["O", 0.6843, 0.4794, 0.6446], ["O", 0.6171, 0.5987, 0.8227], ["O", 0.6253, 0.6277, 0.9821], ["La", 0.8143, 0.4944, 0.5142], ["La", 0.4206, 0.5945, 0.5351], ["O", 0.7793, 0.7222, 0.4924], ["La", 0.4324, 0.1827, 0.6133], ["La", 0.3905, 0.3694, 0.9119], ["La", 0.0952, 0.2888, 0.714], ["O", 0.3292, 0.1699, 0.9003], ["O", 0.2021, 0.4849, 0.5519], ["La", 0.7698, 0.3877, 0.7354], ["O", 0.8788, 0.3152, 0.6786], ["Ga", 0.7682, 0.202, 0.6563], ["O", 0.6325, 0.7641, 0.6559], ["O", 0.8695, 0.0869, 0.6319], ["La", 0.1114, 0.3093, 0.534], ["La", 0.2146, 0.7253, 0.9067], ["O", 0.5224, 0.1068, 0.5526], ["La", 0.6056, 0.6767, 0.8943], ["La", 0.4789, 0.0307, 0.9235], ["La", 0.4048, 0.532, 0.7994], ["La", 0.4145, 0.8466, 0.8021], ["La", 0.9325, 0.0073, 0.7011], ["O", 0.119, 0.0995, 0.4515], ["O", 0.1189, 0.1025, 0.6732], ["O", 0.7006, 0.8459, 0.86], ["La", 0.5882, 0.9442, 0.709], ["O", 0.2508, 0.9692, 0.7928], ["O", 0.9705, 0.705, 0.7906], ["O", 0.0463, 0.7052, 0.9595], ["O", 0.9962, 0.2846, 0.9524], ["O", 0.4745, 0.3672, 0.5666], ["O", 0.7946, 0.8552, 0.7189], ["Ga", 0.957, 0.9615, 0.5262], ["O", 0.4691, 0.5757, 0.6109], ["O", 0.9608, 0.3837, 0.7674], ["O", 0.2131, 0.5635, 0.7666], ["O", 0.4396, 0.0773, 0.6772], ["O", 0.2687, 0.9541, 0.951], ["O", 0.404, 0.3625, 0.836], ["O", 0.0131, 0.1212, 0.7535], ["O", 0.4055, 0.846, 0.7234], ["O", 0.7202, 0.2649, 0.4892], ["O", 0.9088, 0.0943, 0.8935], ["O", 0.8982, 0.6231, 0.566], ["La", 0.7841, 0.1577, 0.561], ["O", 0.2772, 0.2239, 0.7461], ["La", 0.7552, 0.7402, 0.7894], ["La", 0.2725, 0.4687, 0.6224], ["O", 0.6638, 0.2424, 0.614], ["O", 0.7797, 0.4246, 0.9629], ["O", 0.0943, 0.8685, 0.7208], ["O", 0.3215, 0.9811, 0.5955], ["O", 0.8035, 0.9478, 0.548], ["La", 0.6546, 0.047, 0.8208], ["Ga", 0.5875, 0.455, 0.5983], ["Ga", 0.7747, 0.7182, 0.6862], ["O", 0.1306, 0.1266, 0.9877], ["O", 0.383, 0.8883, 0.4484], ["O", 0.7303, 0.257, 0.7917], ["O", 0.421, 0.3631, 0.6626], ["O", 0.8796, 0.3847, 0.4454], ["O", 0.5115, 0.7918, 0.5543], ["La", 0.3272, 0.1589, 0.8211], ["O", 0.5403, 0.2238, 0.9611], ["O", 0.376, 0.3635, 0.9915], ["La", 0.396, 0.7867, 0.6251], ["O", 0.0842, 0.8844, 0.8774], ["La", 0.9036, 0.4828, 0.6272], ["La", 0.4026, 0.9524, 0.5283], ["La", 0.8671, 0.8775, 0.8976], ["O", 0.4665, 0.9773, 0.8569], ["O", 0.8534, 0.3724, 0.8715], ["O", 0.995, 0.1205, 0.5422], ["O", 0.6934, 0.1506, 0.7045]]}, "definitions": "The barrier for holes is the channel's valence edge less the insulator's, and that for electrons is the insulator's conduction edge less the channel's. By our own rule, the glass's valence edge passes over one filled level for every 20 anions, which in oxides usually puts it 0.2 to 0.7 eV under the highest, and with nitrogen can put it further. Its conduction edge passes over up to as many empty levels that are spread over fewer than ten atoms.", "run_times": ["r²SCAN and HSE06 on the channel's crystal in our DFT code (8 atoms): 40 s on 16 vCPUs (AMD EPYC).", "melt, quench and vibrations of the glass with PET-MAD, 6 runs (95 atoms): 1,772 to 2,278 s each on 4 vCPUs (AMD EPYC, Intel Xeon).", "r²SCAN relaxation of the glass in our DFT code, 6 runs (95 atoms): 140 to 1,035 s each on 16 vCPUs (AMD EPYC).", "levels of the glass in our DFT code, once with HSE06 and twice with dielectric-dependent PBE0, 6 runs (95 atoms): 300 to 562 s each on 16 vCPUs (AMD EPYC, Intel Xeon).", "melt and quench of the insulator on the channel with PET-MAD, 10 runs (209 atoms): 500 to 1,359 s each on 16 vCPUs (AMD EPYC, Intel Xeon).", "r²SCAN relaxation of the stack in our DFT code, 10 runs (209 atoms): 167 to 677 s each on 16 vCPUs (AMD EPYC, Intel Xeon)."]}